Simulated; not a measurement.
{"formula": "Ba3Sc2H2O5", "space_group": "I4/mmm", "property": "Bader charges", "method": {"name": "r²SCAN, with Bader's analysis of the density", "program": "our DFT code", "known_error": "In our tests on over 100 crystals, our DFT code's and VASP's mean charges of an element differed by 0.01 e in the median, and by about 0.3 e at most, in perchlorates, where our DFT code's match a calculation with all the electrons."}, "notes": ["Sites are numbered by element in the order of the structure's list, and are given only where an element's atoms differ by 0.05 e or more.", "A Bader charge is not an oxidation state: in a salt it's usually smaller, and in an alloy it also counts how the atoms share the space.", "Our own script averages the atoms' charges, and gives any maximum of the density on a bond between two like atoms of a non-metal or metalloid to those atoms.", "The remaining notes are on the crystal's structure and ground state.", "The gap in r²SCAN is typically 20 to 30% too narrow, by our tests."], "structure": {"cell": {"a": 4.161, "c": 22.528}, "sites": [["Ba", "2a", 0, 0, 0], ["Ba", "4e", 0, 0, 0.1728], ["Sc", "4e", 0, 0, 0.4113], ["O", "2b", 0, 0, 0.5], ["O", "8g", 0, 0.5, 0.0997], ["H", "4e", 0, 0, 0.3022]], "relaxed_in": "r²SCAN", "starting_structure": "a calculated one, made by putting other elements into a structure from the Materials Project or the Crystallography Open Database and relaxing it with the learned potential PET-OMat"}, "values": {"mean_charges_e": {"Ba": 1.5, "Sc": 2.03, "O": -1.42, "H": -0.74}, "charges_of_unlike_sites_e": {"Ba1": 1.56, "Ba2": 1.47}, "mean_basin_volumes_Å3": {"Ba": 25.5, "Sc": 8.7, "O": 14.1, "H": 15.3}}, "ground_state": {"method": "r²SCAN", "program": "our DFT code", "energy_above_hull_meV_per_atom": 0, "magnetic_order": "none"}, "run_times": {"this_property": ["Our DFT code, r²SCAN single point with Bader charges (12 atoms, 243 k-points): 22 s on 4 vCPUs (Intel Xeon)."]}}